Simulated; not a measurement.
{"formula": "Ni2RuPtAl4", "space_group": "R-3m", "property": "Mössbauer parameters", "of": {"nucleus": "99Ru"}, "method": {"name": "r²SCAN", "program": "dft", "known_error": "In our tests its isomer shifts missed 11 measured ones by 0.06 mm/s on average, of a range of 1.9."}, "notes": ["The parameters are for atoms at rest. Velocities are for the γ ray of 89.4 keV. The coupling is eQVzz, for the excited level's tabulated quadrupole moment Q of +231 mb (Stone, IAEA, INDC(NDS)-0833, 2021).", "The isomer shift is against Ru metal, from the density at the nucleus by a straight line that is fitted to the measured shifts of 11 sites. Four of those are complex ions, which we calculated in salts of our own choice. We haven't compared this nucleus's calculated couplings with measured ones.", "Spin–orbit coupling is left out, which can move the gradients at and beside Pt. In our tests it moved some heavy elements' by next to nothing, and Bi's in Bi₂Se₃ by over half."], "caution": "The crystal's structure or ground state is in some doubt; see the notes after the results.", "values": {"sites": {"Ru": {"isomer_shift_mm_per_s": -0.28, "quadrupole_coupling_mm_per_s": -0.31, "Vzz_1e21_V_per_m2": -4.06, "asymmetry": 0, "Vzz_axis": "along c (towards a neighbouring Al)"}}}, "structure": {"cell": {"a": 4.162, "c": 20.613}, "sites": [["Ni", "6c", 0, 0, 0.2525], ["Ru", "3a", 0, 0, 0], ["Pt", "3b", 0, 0, 0.5], ["Al", "6c", 0, 0, 0.1225], ["Al", "6c", 0, 0, 0.3737]], "relaxed_in": "r²SCAN", "starting_structure": "a calculated one from the Alexandria database"}, "ground_state": {"method": "r²SCAN", "program": "dft", "energy_above_hull_meV_per_atom": 70, "magnetic_order": "none", "kind_of_order_is_decided_in_this_method": false}, "notes_on_the_results": {"notes": ["By Löwdin's projections, Ru's d orbitals hold 7.76 electrons, and dxy + dx²−y² − (dxz + dyz)/2 − dz² is +0.01, with z along the axis of Vzz. These counts move charge from anions to cations, so they compare only between sites with like neighbours, and to about 0.03 electron. A positive imbalance makes Vzz more positive, but uneven p orbitals, which aren't counted, often outweigh it.", "The remaining notes are on the crystal's structure and ground state.", "The magnetic order is undecided, since the lowest states are too close to rank with confidence."]}, "run_times": {"this_property": ["r²SCAN single point with electric field gradients, 2 runs (8 atoms): 6 s (2,048 k-points) and 11 s (4,000 k-points) on 16 vCPUs (AMD EPYC).", "r²SCAN single point (8 atoms, 864 k-points): 12 s on 4 vCPUs (AMD EPYC).", "Together these used 5.3 vCPU-minutes."]}}